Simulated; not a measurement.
{"formula": "GdCo2B2C", "space_group": "I4/mmm", "property": "altermagnetism and spin splitting", "method": {"name": "r²SCAN", "program": "dft", "known_error": "Its classing of a given order agreed with a second analysis for all 137 antiferromagnets in our tests, so it is as sure as the calculated order and structure."}, "notes": ["The remaining notes are on the crystal's structure and ground state.", "r²SCAN puts the magnetic metals Cr, Fe and Co too low in energy beside many of their compounds, so one that has been made can seem unstable, most of all where that element is among its competing phases.", "r²SCAN can give a metal moments that are too large, or that the real one lacks, and can choose the wrong order."], "values": {"is_altermagnet": false, "largest_spin_moment_within_a_sphere_μB": 6.91}, "structure": {"cell": {"a": 3.534, "c": 10.455}, "sites": [["Gd", "2a", 0, 0, 0], ["Co", "4d", 0, 0.5, 0.25], ["B", "4e", 0, 0, 0.3562], ["C", "2b", 0, 0, 0.5]], "relaxed_in": "r²SCAN", "starting_structure": "a calculated one from the Materials Project"}, "ground_state": {"method": "r²SCAN", "program": "dft", "energy_above_hull_meV_per_atom": 41, "magnetic_order": "antiferromagnetic"}, "notes_on_the_results": {"notes": ["In the calculated order, Co spins are parallel out to 5.00 Å, and opposed in all of the Co–Co pairs at 5.23 Å and in none at 5.59 Å. In the calculated order, Gd spins are parallel out to 5.00 Å, and opposed in all of the Gd–Gd pairs at 5.79 Å and in none at 7.07 Å. The real crystal's pattern can be another.", "It isn't an altermagnet, since a translation takes one spin's atoms to the other's, which makes the two spins' bands the same at every k-point. None of the orders that were searched is one."]}}